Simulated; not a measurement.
{"formula": "RhZn4", "space_group": "I4/m", "property": "relaxed structure and formation energy", "method": {"name": "r²SCAN", "program": "dft", "known_error": "On alloys and other crystals with few anions or none in our tests, it missed measured formation enthalpies by 0.05 eV per atom and volumes by 1.5% on average. Its competing phases and elements may have used any of our builds. Put on one zero, their energies agreed within 0.13 meV per atom in nine of ten, but about one magnetic run in fifty ended in another state."}, "notes": ["The hull is built from a list of measured and predicted phases of these elements, in the same method. Most of those were relaxed by a learned potential and then loosely by DFT, which in a few left the potential's cell as it was.", "In our tests the cohesive energies of 22 transition metals missed by 0.4 eV per atom on average, and a compound carries its elements' errors in proportion.", "The states at the Fermi level are averaged over about 0.1 eV.", "The formation energy is relative to fcc Rh and hcp Zn.", "Our list of phases has no other structure of this formula, so none was compared."], "values": {"formation_energy_eV_per_atom": -0.288, "energy_above_hull_meV_per_atom": 40, "cohesive_energy_eV_per_atom": 2.55, "band_gap_eV": 0.0, "states_at_fermi_level_per_eV_per_atom": 0.31, "unenhanced_sommerfeld_coefficient_mJ_per_K2_per_mol_of_atoms": 0.73, "density_g_per_cm3": 8.89, "volume_Å3_per_atom": 13.61, "magnetic_order": "none", "dimensions_of_bonding": 3, "is_polar": false, "nearest_neighbours_Å": {"Zn–Zn": 2.63, "Rh–Zn": 2.64}, "neighbours": {"Rh": "12 Zn (8 at 2.64 and 4 at 2.72 Å) [cuboctahedron]", "Zn": "9 Zn (2 at 2.63, 6 at 2.69 and 1 at 2.78 Å) and 3 Rh (2 at 2.64 and 1 at 2.72 Å) [cuboctahedron]"}, "shortest_distances_of_other_pairs_Å": {"Rh–Rh": 3.68}, "lowest_mixture_of_other_formulas": [{"formula": "Rh2Zn11", "space_group": "I-43m", "share_of_atoms": 0.52, "formation_energy_eV_per_atom": -0.275, "structure_is_from": "the Materials Project"}, {"formula": "RhZn3", "space_group": "I4/mmm", "share_of_atoms": 0.48, "formation_energy_eV_per_atom": -0.386, "structure_is_from": "Alexandria"}], "energy_above_that_mixture_meV_per_atom": 40}, "structure": {"cell": {"a": 6.085, "c": 3.677}, "sites": [["Rh", "2a", 0, 0, 0], ["Zn", "8h", 0.2048, 0.3981, 0]], "relaxed_in": "r²SCAN", "before_relaxation": {"source": "a calculated one from the Alexandria database", "space_group": "I4/m", "cell": {"a": 6.196, "c": 3.702}, "sites": [["Rh", "2a", 0, 0, 0], ["Zn", "8h", 0.2057, 0.3978, 0]]}}, "notes_on_the_results": {"notes": ["DFT reaches this structure both by itself and after a learned potential has taken the relaxation's first steps. No distortion of lower symmetry was looked for, except any that an order of spins or orbitals brings, so the crystal may be unstable against one.", "The relaxed crystal is itself among the listed phases, one from Alexandria.", "No lower state came from starting with parallel or opposed spins."]}, "run_times": {"relaxation_and_ground_state": ["The learned potential PET-MAD, first guess at the structure, which DFT may not use (5 atoms): 13 s on 4 vCPUs (AMD EPYC).", "r²SCAN single point, 9 runs: from 6 s (5 atoms, 160 k-points, spin-polarised) to 11 s (10 atoms, 250 k-points, spin-polarised, light settings) on 4 vCPUs (AMD EPYC), summing to 72 s.", "r²SCAN single point, 2 runs (10 atoms, 324 k-points, spin-polarised, light settings): 8 to 10 s each on 16 vCPUs (AMD EPYC).", "r²SCAN relaxation, 2 runs (5 atoms, 648 k-points, spin-polarised, 10 steps): 10 to 12 s each on 16 vCPUs (AMD EPYC).", "r²SCAN relaxation, 2 runs (5 atoms): 7 s (648 k-points, 2 steps) and 8 s (180 k-points, 4 steps) on 4 vCPUs (AMD EPYC).", "r²SCAN single point with band energies (5 atoms, 768 k-points, bands at 414 k-points): 12 s on 4 vCPUs (AMD EPYC).", "Together these used 18 vCPU-minutes."]}}